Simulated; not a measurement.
{"formula": "C20S2F14", "space_group": "C2/m", "property": "orbital make-up of the electronic states", "method": {"name": "r²SCAN+rVV10, with Löwdin's projections of the states", "program": "our DFT code", "known_error": "In our tests on 61 crystals, our DFT code and VASP agreed within 0.05 eV on a centre and 1 point on a share nine times in ten, but another choice of orbitals often changes a share by 10 to 60% of itself, and typically moves a centre by 0.1 eV, or by 0.3 for an early metal's d and 0.7 for a metal's p."}, "notes": ["Our DFT code projects the states on free atoms' orbitals, made orthogonal by Löwdin's method, and our own script averages over energy, so counts and shares are approximate.", "A shell's centre is the mean energy of the middle 80% of its filled states, over all its element's atoms, and its marks are the means around their 10% and 90% points. Its count includes its share of the bonds, so a formally empty shell has one too.", "Energies are from the valence-band top, and states are counted down to −12 eV. A shell may have gaps between its marks, so its centre is a mean and needn't be a level. Weight in a distant band can pull a mark far out, and the centre too.", "The shares of the highest filled and the lowest empty state are means over any states that are degenerate with them. Those within 0.3 eV can differ, since a flatter band nearby can outweigh that state.", "The rest of the states lies in shells that aren't named, such as most elements' outer s, or in no orbital, as between the atoms.", "The remaining notes are on the crystal's structure and ground state.", "In a crystal of molecules, the gap in r²SCAN+rVV10 was typically 35 to 45% narrower than by G₀W₀ in our tests."], "caution": "Some of these results are doubtful; see the notes after them.", "values": {"filled_shells": {"C 2p": {"electrons_per_atom": 2.3, "centre_eV": -6.18, "lower_mark_eV": -10.4, "upper_mark_eV": -1.4}, "S 3p": {"electrons_per_atom": 3.8, "centre_eV": -3.98, "lower_mark_eV": -7.5, "upper_mark_eV": -0.5}, "F 2p": {"electrons_per_atom": 5.2, "centre_eV": -6.28, "lower_mark_eV": -9.7, "upper_mark_eV": -3.9}}, "shares_within_0.3_eV_of_the_valence_band_top_percent": {"C 2p": 49, "S 3p": 40, "F 2p": 9, "the rest": 1}, "shares_within_0.3_eV_of_the_conduction_band_bottom_percent": {"C 2p": 86, "F 2p": 6, "S 3p": 5, "the rest": 3}, "shares_of_the_highest_filled_state_percent": {"C 2p": 51, "S 3p": 34, "F 2p": 14, "the rest": 1}, "shares_of_the_lowest_empty_state_percent": {"C 2p": 86, "F 2p": 6, "S 3p": 5, "the rest": 4}}, "structure": {"cell": {"a": 7.717, "b": 6.298, "c": 17.525, "beta": 97.94}, "sites": [["C", "4i", 0.0123, 0, 0.1637], ["C", "4i", 0.0128, 0, 0.9195], ["C", "4i", 0.0467, 0, 0.7047], ["C", "4i", 0.106, 0, 0.7828], ["C", "4i", 0.1314, 0, 0.3247], ["C", "4i", 0.1503, 0, 0.0517], ["C", "4i", 0.1625, 0, 0.9738], ["C", "4i", 0.1811, 0, 0.4111], ["C", "4i", 0.1917, 0, 0.1933], ["C", "4i", 0.2494, 0, 0.2719], ["S", "4i", 0.33, 0, 0.1231], ["F", "4i", 0.1656, 0, 0.6564], ["F", "4i", 0.2789, 0, 0.8045], ["F", "4i", 0.3231, 0, 0.9528], ["F", "4i", 0.3535, 0, 0.4323], ["F", "4i", 0.4223, 0, 0.2941], ["F", "8j", 0.1148, 0.172, 0.4418]], "relaxed_in": "r²SCAN+rVV10", "starting_structure": "a measured one from the Crystallography Open Database"}, "ground_state": {"method": "r²SCAN+rVV10", "program": "our DFT code", "energy_above_hull_meV_per_atom": 222, "magnetic_order": "none"}, "notes_on_the_results": {"notes": ["What a shell has below the lowest energy that is counted, as in the 2s bands of N, O and F, is left out, so its count can be short. That limit may run through a band here, so the marks and centres of C 2p may depend on it."]}, "run_times": {"this_property": ["Our DFT code, r²SCAN+rVV10 single point with density of states (36 atoms, 75 k-points, 576-point k-mesh for the density of states): 51 s on 16 vCPUs (AMD EPYC)."]}}